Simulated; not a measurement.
{"formula": "NiSbF", "space_group": "Pmn2_1", "property": "electric field gradients and quadrupole couplings", "method": {"name": "r²SCAN", "program": "our DFT code", "known_error": "In our tests on 74 crystals, none a known magnet or with a U, 83 quadrupole couplings lay typically 10% from the measured ones, but small ones can be far off, and in four salts with nearly degenerate d orbitals Fe's Mössbauer splittings were mostly 1.6 to 3 times too large."}, "notes": ["The gradients are for atoms at rest. Vzz is the tensor's principal value of largest size. A coupling is the size of eQVzz/h, for the isotope's tabulated quadrupole moment Q (Stone, IAEA, INDC(NDS)-0833, 2021).", "Spin–orbit coupling is left out, which can move the gradients at and beside Sb. In our tests it moved some heavy elements' by next to nothing, and Bi's in Bi₂Se₃ by over half.", "The gradient at Ni is less sure than the known error says. In our repeats of gradients over 0.3 × 10²¹ V/m² that passed our other checks, our DFT code's and VASP's sizes differed by over a quarter at 17 of 48 sites of Ni and 12 of 44 of Ir, against 4% of all others.", "The gradients are those of the magnetic state, whose order, uneven filling of the orbitals or slight distortion can give a site a gradient or an asymmetry that the structure's symmetry forbids. Where it makes a site's atoms differ, the largest is given. An NQR line leaves out the hyperfine field of that order, which would split it.", "The remaining notes are on the crystal's structure and ground state.", "Without a U, r²SCAN can turn an insulating oxide or halide with moments into a metal.", "r²SCAN can give a metal moments that are too large, or that the real one lacks, and can choose the wrong order."], "caution": "Some of these results are doubtful; see the notes after them.", "values": {"sites": {"Ni": {"Vzz_1e21_V_per_m2": -2.79, "asymmetry": 0.85, "isotope": "61Ni", "quadrupole_coupling_size_MHz": 10.9, "highest_NQR_line_MHz": 6.09}, "Sb": {"Vzz_1e21_V_per_m2": -33.0, "asymmetry": 0.42, "Vzz_axis": "at 15° to its shortest bond (to Ni)", "isotope": "121Sb", "quadrupole_coupling_size_MHz": 433, "highest_NQR_line_MHz": 126}, "F": {"Vzz_1e21_V_per_m2": -9.09, "asymmetry": 0.32}}}, "structure": {"cell": {"a": 3.547, "b": 6.05, "c": 4.73}, "sites": [["Ni", "2a", 0, 0.1865, 0], ["Sb", "2a", 0, 0.5724, 0.2392], ["F", "2a", 0, -0.054, 0.7081]], "relaxed_in": "r²SCAN", "starting_structure": "a calculated one from the Open Quantum Materials Database"}, "ground_state": {"method": "r²SCAN", "program": "our DFT code", "energy_above_hull_meV_per_atom": 446, "magnetic_order": "antiferromagnetic"}, "notes_on_the_results": {"notes": ["By Löwdin's projections, Sb's p orbital along the axis of Vzz holds 1.33 electrons, and the two across it 1.00 each on average. These counts move charge from anions to cations, so they compare only between sites with like neighbours, and to about 0.03 electron. In our tests such counts followed large changes of a gradient, but not always those of about 10%.", "At Ni and F, a coarser mesh of k-points may change the gradient by up to a quarter, or by 0.04 × 10²¹ V/m² where it is small.", "Where the asymmetry is near 1, Vzz's sign and axis say little.", "The remaining notes are on the crystal's structure and ground state.", "The crystal's relaxation moved far from the starting structure."]}, "run_times": {"this_property": ["Our DFT code, r²SCAN single point with electric field gradients, 2 runs (6 atoms, spin-polarised): 1.9 min (1,820 k-points) and 4.6 min (3,900 k-points) on 16 vCPUs (AMD EPYC).", "Our DFT code, r²SCAN single point (6 atoms, 840 k-points, spin-polarised): 60 s on 16 vCPUs (AMD EPYC).", "Together these used 2.0 vCPU-hours."]}}